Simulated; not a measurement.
{"formula": "CuMgNiF6", "space_group": "P4_2nm", "property": "band gap and magnetic moments under pressure", "method": {"name": "r²SCAN+U (U = 2.4 eV on Ni), from cells of slightly less and more volume with the shape and atoms relaxed, at 0 K", "program": "dft", "known_error": "In our tests of r²SCAN on nine mostly stiff crystals without moments, the gap's dE/d ln V was on average 1.0 eV from the measured one and its dE/dP 7 meV per GPa, though a soft crystal's error per GPa can be many times that, and those tests say nothing of a magnet's slopes."}, "notes": ["The remaining notes are on the crystal's structure and ground state.", "r²SCAN+U can choose the wrong magnetic order, or give one to a crystal that really has none."], "caution": "Some of these results are doubtful; see the notes after them.", "values": {"gap_slope_with_pressure_meV_per_GPa": 2.8, "gap_slope_with_log_volume_eV": -0.33, "least_direct_gap_slope_with_log_volume_eV": -0.33, "log_moment_slope_with_log_volume": 0.03, "hydrostatic_bulk_modulus_GPa": 119}, "structure": {"cell": {"a": 4.591, "c": 9.425}, "sites": [["Cu", "2a", 0, 0, 0], ["Mg", "2a", 0, 0, 0.3321], ["Ni", "2a", 0, 0, 0.6677], ["F", "4c", 0.2028, 0.2028, 0.4978], ["F", "4c", 0.198, 0.198, 0.1717], ["F", "4c", 0.2005, 0.2005, 0.8294]], "relaxed_in": "r²SCAN+U (U = 2.4 eV on Ni)", "starting_structure": "a calculated one from the Alexandria database"}, "ground_state": {"method": "r²SCAN+U", "program": "dft", "energy_above_hull_meV_per_atom": 24, "band_gap_eV": 0.96, "magnetic_order": "antiferromagnetic", "kind_of_order_is_decided_in_this_method": false}, "notes_on_the_results": {"notes": ["With 2% less and more volume (steps of 0.02 in ln V), and the shape and atoms relaxed, in the same magnetic order, the pressure changes by +2.49 and −2.27 GPa, which is a bulk modulus of 119 GPa. Each 1% of volume changes a by 0.36% and c by 0.28%.", "The r²SCAN+U gap changes by +7 meV when squeezed and by −6 meV when stretched, so dE/d ln V is −0.33 eV and dE/dP is 2.8 meV per GPa.", "The gap stays direct, so the least direct gap has nearly the same slope.", "The integral of the spin density's size, which is 0.33 μB per atom, changes by −0.06% when squeezed and by +0.06% when stretched, so d ln m/d ln V is 0.03.", "Its elastic constants didn't settle whether the structure is mechanically stable, and these results are for it with its symmetry kept.", "A slope of under 1 eV in the volume is within the method's error, so even its sign is unsure.", "The remaining notes are on the crystal's structure and ground state.", "The magnetic order is undecided, since the lowest states are too close to rank with confidence.", "The crystal has moments on Cu, which has no U, and in our tests on such compounds the gap in r²SCAN+U was typically a third of HSE06's."]}, "run_times": {"this_property": ["r²SCAN+U relaxation in a fixed cell, 5 runs (18 atoms, 192 k-points, spin-polarised): from 27 s (1 step) to 50 s (4 steps) on 16 vCPUs (AMD EPYC), summing to 3.5 min.", "r²SCAN+U single point with band energies, 3 runs (18 atoms, 192 k-points, bands at 41 k-points, spin-polarised): 21 to 30 s each on 16 vCPUs (AMD EPYC), summing to 79 s.", "Together these used 77 vCPU-minutes."]}}